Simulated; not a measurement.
{"formula": "Y4AsP3", "space_group": "Cmmm", "property": "electric field gradients and quadrupole couplings", "method": {"name": "r²SCAN", "program": "dft", "known_error": "In our tests on 74 crystals, 83 quadrupole couplings of various elements lay typically 10% from the measured ones, and within 25% four times in five, though small ones can be far off."}, "notes": ["The gradients are for atoms at rest. Vzz is the tensor's principal value of largest size. A coupling is the size of eQVzz/h, for the isotope's tabulated quadrupole moment Q (Stone, IAEA, INDC(NDS)-0833, 2021). A site's number counts its element's sites in the structure's order."], "values": {"sites": {"Y1": {"Vzz_1e21_V_per_m2": 0.13, "asymmetry": 0.08}, "Y2": {"Vzz_1e21_V_per_m2": -0.13, "asymmetry": 0.03}, "As": {"Vzz_1e21_V_per_m2": 0.2, "asymmetry": 0.18, "Vzz_axis": "along a", "isotope": "75As", "quadrupole_coupling_size_MHz": 1.54, "highest_NQR_line_MHz": 0.773}, "P1": {"Vzz_1e21_V_per_m2": 0.11, "asymmetry": 0.55}, "P2": {"Vzz_1e21_V_per_m2": 0.14, "asymmetry": 0.75}}}, "structure": {"cell": {"a": 8.088, "b": 11.437, "c": 4.043}, "sites": [["Y", "4g", 0.2461, 0, 0], ["Y", "4j", 0, 0.2481, 0.5], ["As", "2c", 0.5, 0, 0.5], ["P", "2d", 0, 0, 0.5], ["P", "4e", 0.25, 0.25, 0]], "relaxed_in": "r²SCAN", "starting_structure": "a calculated one from the Alexandria database"}, "ground_state": {"method": "r²SCAN", "program": "dft", "energy_above_hull_meV_per_atom": 4, "magnetic_order": "none"}, "notes_on_the_results": {"notes": ["By Löwdin's projections, As's p orbital along the axis of Vzz holds 1.36 electrons, and the two across it 1.36 each on average. These counts move charge from anions to cations, so they compare only between sites with like neighbours, and to about 0.03 electron. In our tests an imbalance of under 0.2 electron followed the gradient poorly.", "At Y1, Y2, P1 and P2, a coarser mesh of k-points may change the gradient by up to a quarter, or by 0.04 × 10²¹ V/m² where it is small."]}, "run_times": {"this_property": ["r²SCAN single point with electric field gradients, 2 runs (8 atoms): 11 s (960 k-points) and 18 s (2,000 k-points) on 16 vCPUs (AMD EPYC).", "r²SCAN single point (8 atoms, 432 k-points): 23 s on 4 vCPUs (AMD EPYC).", "Together these used 9.3 vCPU-minutes."]}}